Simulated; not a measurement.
{"formula": "La7Al", "space_group": "Fm-3m", "property": "optical response and colour of a metal", "method": {"name": "r²SCAN", "program": "dft", "known_error": "In our tests on 21 metals, its reflectance near 633 nm missed the measured one by 4 percentage points in the median, but by 19 to 28 in copper, TiN and AuAl₂, and in an earlier test by 38 in VN."}, "notes": ["The spectrum is that of independent particles, without local fields or spin–orbit coupling. The free electrons' damping isn't calculated, but taken as 0.1 eV. The transitions between bands are smeared by 0.1 eV, and their lifetimes, which would smooth peaks and dips, are left out.", "A reflectance is a flat surface's at normal incidence, and the colour is that of its mirror reflection in daylight. They and ε are means over polarisations. The film is free-standing and has that mean ε, and the sunlight is AM1.5G. The sphere is far smaller than the wavelength, and a value for a range is a mean over photon energy. The dip is the lowest clear local minimum from 390 to 750 nm, and its place is only rough.", "r²SCAN misplaces the f levels of La, so the transitions from or to them are unreliable.", "The lowest plasmon is taken as the first energy at which ε₁ rises through zero with an ε₂ under 2, or under 5 if that zero is sharp. The strongest peak of energy loss can lie far higher. Over 8 eV ε₁ often grazes zero, so the plasmon can be many eV wide, and another zero could have counted. Its energy hasn't been tested against measurement."], "values": {"unscreened_plasma_energy_of_free_electrons_eV": 3.14, "lowest_plasmon_eV": 10.12, "interband_onset_eV": null, "reflectance_percent": {"450 nm": 72, "550 nm": 76, "633 nm": 73, "650 nm": 72}, "permittivity_at_633_nm": {"ε1": -19, "ε2": 27}, "dip_in_reflectance": {"wavelength_nm": 690, "reflectance_percent": 71}, "interband_ε2": {"0.5 eV": 162, "0.75 eV": 96, "1 eV": 80, "1.25 eV": 46, "1.5 eV": 30, "2 eV": 25, "3 eV": 8.5, "5 eV": 5.2}, "plasmonic_quality_−ε1/ε2_at_633_nm": 0.73, "colour_CIELAB": {"L*": 90, "a*": -3, "b*": 2, "C*": 4}, "sunlight_absorbed_by_an_opaque_piece_percent": 24, "daylight_through_a_10_nm_film_percent": 18, "absorption_of_a_small_sphere_in_water_um2_per_um3": {"400 to 700 nm": 12, "700 to 1350 nm": 2.8}, "mean_interband_ε2_from_800_to_2500_nm": 76}, "structure": {"cell": {"a": 10.198}, "sites": [["La", "4a", 0, 0, 0], ["La", "24d", 0, 0.25, 0.25], ["Al", "4b", 0.5, 0.5, 0.5]], "relaxed_in": "r²SCAN", "starting_structure": "a calculated one from the Alexandria database"}, "ground_state": {"method": "r²SCAN", "program": "dft", "energy_above_hull_meV_per_atom": 74, "magnetic_order": "none"}, "notes_on_the_results": {"notes": ["With the transitions between bands, the lowest plasmon lies at 10.12 eV, where the mean ε₁ rises through zero and ε₂, with the free electrons' part, is 0.48.", "The mean ε₂ of the transitions between bands is already over 1 at 0.3 eV, the lowest energy that is looked at, so no onset is given. A clear window, in which it stays under 1 just above the plasmon, is looked for only where the plasmon lies under 5 eV.", "The absorption of a small sphere of it in water has no strong, clear peak between 0.5 and 5 eV, but rises to 102 μm² per μm³ by 5 eV. The sphere's plasmon needs ε₁ near −3.5 and a small ε₂."]}, "run_times": {"this_property": ["r²SCAN single point with independent-particle optics (8 atoms, 6×6×6 k-mesh, 196 bands, k·p interpolation between the k-points): 55 s on 4 vCPUs (AMD EPYC)."]}}